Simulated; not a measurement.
{"step": "Al–O + H₂ → Al–H + H–O", "site": "one of the stack's own Al–O bonds", "place": "2.0 Å into the amorphous Al₂O₃ from interface 2, bixbyite In₂O₃(001) over amorphous Al₂O₃", "stack": "amorphous Al₂O₃ on bixbyite In₂O₃(001)", "series": ["the step X–Y + H₂ → X–H + H–Y (X and Y are the bond's own atoms), at the bonds of one interface in a stack of amorphous Al₂O₃ on bixbyite In₂O₃(001), at interface 2, bixbyite In₂O₃(001) over amorphous Al₂O₃"], "model": "The clean cell has 230 atoms and is 10.2 × 10.2 Å in the plane. It repeats 15 Å of bixbyite In₂O₃ and 12 Å of amorphous Al₂O₃, with no vacuum. The periodic stack has 15 Å of bixbyite In₂O₃(001), at its own lattice, and 12 Å of amorphous Al₂O₃, with two abrupt interfaces and no hydrogen. The glass was melted and quenched between the crystal's faces, with springs to keep the crystal whole, on the learned potential NEP89, and then annealed on the learned potential PET-MAD, while a restraint kept the layers from polarising along the normal. This one was chosen from 8 that r²SCAN relaxed, by their energies, gaps, built-in fields and odd coordinations. r²SCAN aged it by keeping whichever of 140 local disturbances lowered it, and relaxed its atoms and its period. It is one model of many possible local structures. The disorder of so small a cell leaves a built-in field of about 0.5 V/nm in the film, in HSE06, which shifts its levels with depth.", "method": "Plane-wave PAW DFT in our DFT code, with waves that fade out about a cutoff of 510 eV and end at 561, the one k-point (¼, ¼, ¼) and 0.01 eV of Gaussian smearing. A model of springs sketched routes for this step, with its possible partners and the sides from which they meet. A learned potential followed those, and proposed 2 routes. The meta-GGA r²SCAN took a single point at each one's top, and relaxed the ends of each, with all atoms free in a fixed lattice. It ran a climbing-image nudged elastic band of five inner images on 1 of them. The screened hybrid HSE06 then relaxed that route's ends and band again. The values in the double range-separated hybrid HISS are single points on HSE06's structures. The values in r²SCAN+rVV10 and the GGA RPBE are single points on r²SCAN's structures. The periodic images of each stage's fitted dipole are removed by this study's own model of layered dielectrics. Every functional's start, top and end were solved with a search for lower electronic states. This is one step at one site of one model, and another mechanism can be lower. The energies have no vibrations, tunnelling or temperature.", "known_errors": "Against 10 measured activation energies of H₂'s reaction with dangling bonds and of the H's loss, with zero-point terms, HSE06 was 0.35 eV off on average (16% of their size). That missed our marks, but beat predicting no change between like cases. The others' mean misses were: HISS 0.36 eV (17%), r²SCAN 0.39 eV (18%). At the Si and Ge of a channel, its barriers counted from H₂ in the gas were on average 0.33 eV too low (21%), and its energies to free an H atom 0.48 eV too high (18%). Some of the measured barriers count from H₂ dissolved in the oxide, which could move that first error by 0.1 eV (6%) either way. Those are all in Si, SiGe, SiC or SiO₂, and no other material's, passivant's or step's energy was checked. In 162 cases drawn at random, a wider search from another seed found a top over 0.1 eV lower in r²SCAN for 11, by up to 1.05 eV (65% of its barrier). In 124 cases, VASP's r²SCAN barrier on the same structures differed by 0.01 eV on average (0.9%).", "notes": ["In HSE06 and r²SCAN an atom over 5 Å away moves by over 0.4 Å between the ends, so the energies may include a change in the stack itself.", "In r²SCAN the program warned that an end may lie above its minimum, which would make the barrier from it too low.", "In r²SCAN the path dips at least 0.05 eV under its start on that side of the top, so the barrier from that dip is higher."], "conventions": "The reaction energy is the end's less the start's. Each is this route's own local minimum, with the reactants or the products side by side, and their lowest form can lie well under it. Atoms keep their numbers in the clean stack, but for added ones and the site's own H, which follow those, and z runs across the layers. Each near atom is given in one periodic image, so a bond may cross the cell's edge. An IAO charge is an atom's charge in our DFT code's intrinsic atomic orbitals.", "bonds_in_HSE06": {"broken": ["In6–H231", "Al123–O179", "Al128–O204", "Al133–O196", "H231–H232"], "formed": ["In6–O174", "O109–Al142", "Al123–H231", "Al126–H231", "Al133–O230", "Al139–O204", "O179–H232"]}, "barrier_eV": {"HSE06": 0.32, "HISS": 0.45, "r²SCAN": 0.3, "r²SCAN+rVV10": 0.3, "RPBE": 0.23}, "reverse_barrier_eV": {"HSE06": 0.61, "HISS": 0.69, "r²SCAN": 0.58, "r²SCAN+rVV10": 0.56, "RPBE": 0.48}, "reaction_energy_eV": {"HSE06": -0.28, "HISS": -0.24, "r²SCAN": -0.27, "r²SCAN+rVV10": -0.27, "RPBE": -0.25}, "eV over the neutral site alone and H₂ in the gas": {"start": {"HSE06": 2.05, "HISS": 1.91, "r²SCAN": 2.12, "r²SCAN+rVV10": 2.02, "RPBE": 2.76}, "top": {"HSE06": 2.37, "HISS": 2.37, "r²SCAN": 2.42, "r²SCAN+rVV10": 2.32, "RPBE": 3.0}, "end": {"HSE06": 1.76, "HISS": 1.68, "r²SCAN": 1.84, "r²SCAN+rVV10": 1.76, "RPBE": 2.51}}, "agreement_of_the_functionals": {"spread_of_the_barrier": "0.22 eV, or 69% of HSE06's barrier", "all_give_the_reaction_energy_one_sign": true}, "paths": {"HSE06": {"distance_along_it_angstrom": [0.0, 1.23, 1.64, 2.79, 3.89, 4.74, 5.49], "uncorrected_energy_eV": [0.0, 0.02, 0.01, 0.15, 0.34, -0.1, -0.27], "lengths_angstrom": {"In6–O174": [2.84, 2.71, 2.67, 2.8, 2.42, 2.33, 2.36], "In6–H231": [1.99, 2.0, 1.98, 1.73, 1.99, 2.8, 3.31], "O109–Al142": [2.8, 2.37, 2.13, 2.03, 2.09, 2.19, 2.16], "Al123–O179": [2.1, 2.18, 2.31, 2.73, 2.92, 3.03, 3.21], "Al123–H231": [2.85, 2.77, 2.76, 2.95, 2.52, 1.87, 1.69], "Al126–H231": [2.55, 2.59, 2.61, 2.64, 2.12, 1.72, 1.68], "Al128–O204": [1.99, 2.64, 2.76, 2.71, 2.86, 2.89, 2.87], "Al133–O196": [2.14, 2.75, 2.85, 2.91, 2.92, 2.92, 2.88], "Al133–O230": [2.9, 2.38, 2.26, 2.17, 2.18, 2.18, 2.24], "Al139–O204": [2.48, 1.96, 1.9, 1.87, 1.85, 1.85, 1.86], "O179–H232": [1.8, 1.76, 1.71, 1.04, 1.04, 1.0, 0.99], "H231–H232": [0.75, 0.75, 0.76, 1.16, 1.11, 1.11, 1.13]}}, "r²SCAN": {"distance_along_it_angstrom": [0.0, 0.79, 1.67, 2.61, 3.47, 4.32, 5.08], "uncorrected_energy_eV": [0.0, 0.01, -0.05, 0.12, 0.32, -0.08, -0.26], "lengths_angstrom": {"In6–O174": [2.73, 2.65, 2.54, 2.55, 2.39, 2.3, 2.33], "In6–H231": [2.0, 2.0, 2.01, 1.9, 2.0, 2.77, 3.3], "O109–Al142": [2.81, 2.63, 2.14, 2.06, 2.1, 2.2, 2.18], "Al123–O179": [2.1, 2.14, 2.24, 2.62, 2.88, 3.02, 3.2], "Al123–H231": [2.82, 2.76, 2.72, 2.71, 2.52, 1.9, 1.7], "Al126–H231": [2.54, 2.55, 2.64, 2.53, 2.13, 1.72, 1.68], "Al128–O204": [2.01, 2.45, 2.81, 2.85, 2.9, 2.93, 2.9], "Al133–O196": [2.15, 2.58, 2.91, 2.92, 2.93, 2.93, 2.92], "Al133–O230": [2.88, 2.58, 2.18, 2.18, 2.17, 2.17, 2.19], "Al139–O204": [2.45, 2.05, 1.89, 1.86, 1.84, 1.85, 1.86], "O179–H232": [1.78, 1.76, 1.75, 1.45, 1.08, 1.02, 1.0], "H231–H232": [0.75, 0.75, 0.75, 0.8, 1.04, 1.08, 1.1]}}}, "hydrogen's_vibrations_in_r²SCAN": {"moving_atoms_with_all_others_held": ["H231", "H232"], "harmonic_modes_per_cm": {"start": [592, 693, 860, 1052, 1224, 4161], "top": [555, 805, 1240, 1319, 1689, 1737], "end": [678, 745, 1142, 1423, 2141, 2898], "H₂ in the gas": [4437]}, "note": "The top's unstable mode needs atoms that are held here, so it isn't among these, and the top's zero-point term keeps a mode too many.", "zero_point_energy_to_add_eV": {"barrier": {"H": -0.077, "D": -0.054}, "top_over_H₂_in_the_gas": {"H": 0.18, "D": 0.13}, "reverse_barrier": {"H": -0.104, "D": -0.074}, "reaction_energy": {"H": 0.028, "D": 0.02}}}, "rates": {"about": "Estimates as (kT/h) exp(−barrier/kT), with any zero-point term above, and with no entropy or tunnelling. They are for atoms that already lie as at that end, so the supply of a reactant isn't in them. A barrier under 0.15 eV has none, nor has a path with no top between its ends, or an end that is held or that lies over a dip. The isotope ratio is from the harmonic partition functions of the modes above. An error of 0.1 eV is a factor of 18 at 125 °C, and of 6 at 400 °C.", "forward at 125 °C": {"log10_per_second": {"HSE06": 9.8, "HISS": 8.2, "r²SCAN": 10.1, "r²SCAN+rVV10": 10.1, "RPBE": 11.0}, "spread_in_decades": 2.8, "rate_over_that_with_D_for_every_moving_H": 2.1}, "forward at 400 °C": {"log10_per_second": {"HSE06": 11.3, "HISS": 10.4, "r²SCAN": 11.5, "r²SCAN+rVV10": 11.5, "RPBE": 12.0}, "spread_in_decades": 1.6, "rate_over_that_with_D_for_every_moving_H": 1.6}, "reverse at 125 °C": {"log10_per_second": {"HSE06": 6.5, "HISS": 5.5, "r²SCAN": 6.9, "r²SCAN+rVV10": 7.1, "RPBE": 8.2}, "spread_in_decades": 2.7, "rate_over_that_with_D_for_every_moving_H": 2.4}, "reverse at 400 °C": {"log10_per_second": {"HSE06": 9.4, "HISS": 8.8, "r²SCAN": 9.6, "r²SCAN+rVV10": 9.7, "RPBE": 10.3}, "spread_in_decades": 1.5, "rate_over_that_with_D_for_every_moving_H": 1.6}}, "electrons_in_HSE06": {"gap of bixbyite In₂O₃, eV": 2.6, "start": {"iao_charges": {"H231": 0.06, "H232": 0.06, "Al123": 1.26, "O179": -0.88}}, "top": {"iao_charges": {"H231": -0.23, "H232": 0.3, "Al123": 1.28, "O179": -0.81}, "localised orbitals over the valence edge of bixbyite In₂O₃": [{"eV": 1.44, "spin": "both", "filling": 1.0, "largest_shares": {"H231": 0.32, "O207": 0.12, "O179": 0.11, "O174": 0.1}}]}, "end": {"iao_charges": {"H231": -0.29, "H232": 0.35, "Al123": 1.22, "O179": -0.79}, "localised orbitals over the valence edge of bixbyite In₂O₃": [{"eV": 0.53, "spin": "both", "filling": 1.0, "largest_shares": {"H231": 0.15, "O187": 0.14, "O207": 0.11, "O212": 0.08}}]}}, "ends_in_HSE06": {"start": [{"atom": "H231", "bonds_angstrom": {"H232": 0.753, "In6": 1.992}, "bond_angles_degrees": [81.6]}, {"atom": "H232", "bonds_angstrom": {"H231": 0.753}}, {"atom": "Al123", "bonds_angstrom": {"O111": 1.814, "O228": 1.829, "O167": 1.876, "O189": 1.951, "O207": 2.074, "O179": 2.098}}, {"atom": "O179", "bonds_angstrom": {"Al132": 1.805, "Al139": 1.855, "Al123": 2.098}, "bond_angles_degrees": [102.6, 115.4, 134.2]}], "end": [{"atom": "H231", "bonds_angstrom": {"Al126": 1.682, "Al123": 1.693}, "bond_angles_degrees": [98.2]}, {"atom": "H232", "bonds_angstrom": {"O179": 0.988}}, {"atom": "Al123", "bonds_angstrom": {"H231": 1.693, "O111": 1.751, "O167": 1.86, "O189": 1.959, "O228": 1.964, "O207": 2.046}}, {"atom": "O179", "bonds_angstrom": {"H232": 0.988, "Al132": 1.756, "Al139": 1.833}, "bond_angles_degrees": [105.4, 111.1, 142.7]}]}, "near_atoms_in_HSE06_angstrom": {"start": {"H232": [-0.07, 0.26, 1.12], "O179": [0.31, 0.18, -0.63], "H231": [0.04, 0.74, 1.7], "Al139": [1.69, -0.88, 0.02], "Al132": [-0.84, -0.65, -1.74], "O109": [1.37, -1.33, 1.71], "In6": [-0.41, -0.88, 2.76], "Al123": [1.14, 2.11, -0.55], "Al126": [-1.41, 2.31, 0.31], "O174": [-2.13, 0.9, 1.38], "O169": [-2.37, -0.84, -0.95], "O167": [2.49, 1.24, 0.42], "O207": [0.23, 2.58, 1.25], "O112": [-1.2, -2.42, 1.5], "O189": [-0.51, 2.98, -1.14], "O228": [1.78, 1.74, -2.23], "O213": [-0.74, 0.52, -3.12], "Al142": [-0.13, -3.36, 0.5], "O204": [1.86, -0.96, -2.46], "O175": [1.03, -2.53, -0.55], "O226": [-2.87, 1.92, -0.71], "O229": [-0.5, -2.22, -2.63], "O108": [0.63, 0.77, 3.69], "Al128": [1.03, 0.55, -3.46], "In7": [2.09, 2.21, 2.43], "Al157": [1.18, -2.77, -2.34], "O111": [1.88, 3.76, -0.45], "O196": [1.24, -0.71, -4.89], "Al124": [2.32, 4.55, -1.91], "Al133": [2.71, 0.6, -5.7], "O230": [-4.58, 1.0, -5.7]}, "top, those over 0.1 Å from the start": {"H232": [0.0, 0.0, 0.0], "O179": [0.33, -0.49, -0.86], "H231": [-0.11, 0.6, 0.93], "Al139": [1.82, -1.42, -0.3], "Al132": [-1.01, -0.9, -1.93], "O109": [1.09, -1.73, 1.37], "In6": [-0.5, -0.66, 2.42], "Al123": [1.17, 2.28, -0.45], "Al126": [-1.39, 2.21, 0.42], "O174": [-2.19, 0.81, 1.5], "O167": [2.49, 1.43, 0.43], "O207": [0.23, 2.68, 1.3], "O112": [-1.34, -2.4, 1.4], "O189": [-0.51, 2.84, -1.09], "O228": [1.73, 1.62, -2.21], "O213": [-0.83, 0.45, -3.16], "Al142": [-0.06, -3.32, 0.64], "O204": [2.21, -1.46, -2.1], "O175": [1.22, -3.15, -0.61], "O226": [-2.88, 1.83, -0.64], "O229": [-0.48, -2.44, -2.63], "O108": [0.61, 0.8, 3.56], "Al128": [0.92, 0.63, -3.56], "Al157": [1.2, -3.06, -2.4], "O111": [1.76, 3.92, -0.47], "O196": [1.17, -0.96, -4.44], "Al133": [3.14, 0.75, -5.77], "O230": [-4.84, 0.85, -5.85]}, "end, those over 0.1 Å from the start": {"H232": [0.0, 0.05, -0.28], "O179": [0.21, -0.79, -0.75], "H231": [-0.13, 1.16, -0.14], "Al139": [1.84, -1.45, -0.24], "Al132": [-1.06, -0.99, -1.95], "O109": [1.1, -1.67, 1.43], "In6": [-0.53, -0.75, 2.54], "Al123": [1.1, 2.27, -0.46], "Al126": [-1.33, 2.25, 0.31], "O174": [-2.01, 0.74, 1.44], "O169": [-2.48, -0.92, -1.0], "O167": [2.49, 1.4, 0.42], "O207": [0.25, 2.7, 1.35], "O112": [-1.34, -2.4, 1.47], "O189": [-0.55, 3.08, -1.13], "O228": [1.69, 1.6, -2.2], "O213": [-0.84, 0.42, -3.12], "Al142": [-0.07, -3.3, 0.65], "O204": [2.2, -1.44, -2.07], "O175": [1.26, -3.18, -0.56], "O226": [-2.86, 1.81, -0.66], "O229": [-0.48, -2.48, -2.66], "O108": [0.6, 0.75, 3.53], "Al128": [0.9, 0.64, -3.56], "Al157": [1.22, -3.04, -2.37], "O111": [1.81, 3.88, -0.46], "O196": [1.17, -0.95, -4.45], "Al133": [3.1, 0.75, -5.76], "O230": [-4.82, 0.89, -5.82]}}, "run_times": ["r²SCAN relaxation in our DFT code (230 atoms): 73 s on 16 vCPUs (AMD EPYC).", "r²SCAN single point with a search for lower states in our DFT code, 4 runs (230 to 232 atoms): 100 to 185 s each on 16 vCPUs (AMD EPYC, Intel Xeon).", "sketches of the reaction's routes from a model of springs: 5 s on 2 vCPUs (AMD EPYC).", "searches for saddles and their ends with a learned potential, and not DFT (232 atoms): 49 s on one shared H100.", "r²SCAN single point in our DFT code, 2 runs (232 atoms): 39 to 68 s each on 16 vCPUs (AMD EPYC, Intel Xeon).", "r²SCAN relaxation of a reaction's end in our DFT code, 4 runs (232 atoms): 64 to 182 s each on 16 vCPUs (AMD EPYC, Intel Xeon).", "r²SCAN elastic band in our DFT code (232 atoms): 611 s on 16 vCPUs (AMD EPYC).", "HSE06 relaxation in our DFT code (230 atoms): 186 s on 16 vCPUs (AMD EPYC).", "HSE06 single point with a search for lower states in our DFT code (230 atoms): 371 s on 32 vCPUs (AMD EPYC).", "HSE06 relaxation of a reaction's end in our DFT code, 2 runs (232 atoms): 11 to 17 s each on one H200.", "HSE06 elastic band in our DFT code (232 atoms): 69 s on one H200.", "HSE06 single point with a search for lower states in our DFT code, 3 runs (232 atoms): 30 to 40 s each on one H200.", "HISS single point with a search for lower states in our DFT code, 3 runs (232 atoms): 41 to 42 s each on one H200.", "HISS single point with a search for lower states in our DFT code (230 atoms): 462 s on 32 vCPUs (AMD EPYC).", "RPBE single point with a search for lower states in our DFT code, 4 runs (230 to 232 atoms): 69 to 115 s each on 16 vCPUs (AMD EPYC, Intel Xeon).", "r²SCAN+rVV10 single point with a search for lower states in our DFT code, 4 runs (230 to 232 atoms): 90 to 144 s each on 16 vCPUs (AMD EPYC, Intel Xeon).", "r²SCAN displacements of hydrogen in our DFT code, 3 runs (232 atoms): 197 to 257 s each on 16 vCPUs (AMD EPYC)."]}